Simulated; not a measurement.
{"fragment": "SiH3SiH2", "formula": "Si2H5", "covered_by": "(Cp)*, 4 in the cell, or 2.3 a nm²", "abbreviations": {"Cp": "cyclopentadienyl, C5H5"}, "face": "Mo(110)", "about": "Part of a network of reactions for the thermal atomic layer deposition of Mo on itself. The slab was cut from the crystal at rev-vdW-DF2's lattice (a = 3.149 Å), and is 6.7 Å thick, with its lowest 50% of atoms held. In rev-vdW-DF2's tests of this slab with Cl, CO and an adatom, a finer k-mesh than the energies' moved an energy of adsorption by up to 0.03 eV (1.5%), a wider cell (where the site was the same) by 0.02 eV (0.8%), and more held layers by 0.02 eV (0.9%), where the percentages are of those energies' mean size. ", "method": "Plane-wave PAW DFT in our DFT code. rev-vdW-DF2 made the structures and vibrations, from starts that learned potentials proposed, and r²SCAN+rVV10, optB88-vdW and RPBE are single points on those structures. optB88-vdW is close kin to rev-vdW-DF2, so their agreement shows little. RPBE has no dispersion, so it binds large fragments too weakly, to the slab and to each other. A star marks what is adsorbed. Energies are electronic, with no zero-point energy unless they say so. PET-MAD ran with D3 dispersion. The slab is Mo100, with its lowest 50 atoms held, in a cell of 1.75 nm² by 22.5 Å, with a dipole correction. Its k-mesh is 2×2 shifted for structures and 3×3 for energies, which are extrapolated from a Gaussian smearing of 0.2 eV. Each energy had a search for lower electronic states. rev-vdW-DF2's also tested for a magnet, and the other methods have spin only where it found one. In a bond or a structure the slab's atoms are marked (s) and the layer's (l), and z is from the slab's highest atom under the layer alone. Atoms count as bonded within 1.22 times the sum of their covalent radii plus 0.1 Å, and hollows of different stacking aren't told apart. Wavenumbers are with the slab held still, so by the reduced mass the stretch of a bond to one of its atoms is too low, by up to about half where that atom is much the lighter. The layer is held still too, so the stretch of a heavy atom's bond to one of its light atoms can be several times too low. The layer's copies are spectators, and whatever the equation names is added to them. Every structure has that same count, which stay whole on the slab but are arranged anew, and its energy is taken against the layer alone, as its own search arranged it, which needn't be the lowest way. What is added can squeeze the spectators into the rest of a small cell, which can cost more than on a wide face at this coverage. Only a metal atom that is added, bare or in a complex, may bond to spectators, and not if one of its ligands is their like. Any other bond to one counts as another species, and so as another step. Whether such a layer would form, or last at a process's temperature, isn't tested here.", "the_layer_alone_in_rev-vdW-DF2": {"copies_by_their_bonds": {"C to 1 Mo; C to 2 Mo (×4)": 4}}, "known_errors": ["Against 9 binding energies of H, O and small molecules on Ru, Rh and Ir, derived from measurements, the mean absolute error was 0.33 eV (29% of the mean size) in rev-vdW-DF2, 0.49 (43%) in r²SCAN+rVV10, 0.33 (29%) in optB88-vdW and 0.29 (25%) in RPBE. In rev-vdW-DF2, all of them were too strong. RPBE's error is mostly that of NH₃ and two alkanes, which it binds too weakly or not at all. In rev-vdW-DF2, 7 differences between them of over 0.2 eV (0.61 on average) were 25% off, and 100% had the right sign. So rev-vdW-DF2 missed our pass mark (0.2 eV and 25%, with differences under 50% off and 85% right in sign). Trends between faces are barely tested. No measured case had a halogen, a precursor or a large ligand, or was on Mo or a compound.", "That check is of clean faces. Among spectators only two values were checked, water's binding among O on Ru and CO's barrier to burning among O on Rh (with 0.44 of a layer, against the measured 0.5), and the mean absolute error was 0.18 eV (20% of the mean size) in rev-vdW-DF2, 0.33 (37%) in r²SCAN+rVV10, 0.18 (21%) in optB88-vdW and 0.27 (30%) in RPBE. These are too few for a pass.", "A lower arrangement may exist. A fragment that is no step's reactant has seldom had such a start.", "Of 161 random states and tops on covered faces, a search twice as long from another seed found one lower by over 0.1 eV for 29 (18%), by 1.12 eV at most, and only a higher one for 25. It found one for 1 of the 2 that had none.", "In 14 random cases with no spin in the narrower cells, VASP's r²SCAN+rVV10 gave the saddles' heights over their two ends within 0.008 eV of this program's on average (1.0% of their mean size), and 0.04 eV at worst."], "search": "The learned potential PET-MAD relaxed 69 starts, and then 32 changes to the lowest. Some were set aside, as it broke up (23 starts); a spectator broke up (2 starts); it bonded to a spectator (1 start). Another learned potential relaxed the lowest again. DFT relaxed 4 of the proposed structures.", "reaction": "2 SiH4(g) → SiH3SiH2* + 1.5 H2(g)", "its_energy_eV": {"covered": {"rev-vdW-DF2": -3.63, "r²SCAN+rVV10": -4.05, "optB88-vdW": -3.32, "RPBE": -2.09, "range": "1.96 eV, 60% of their mean size (0.73 eV without RPBE)", "signs": "agree"}, "clean": {"rev-vdW-DF2": -2.25, "r²SCAN+rVV10": -2.47, "optB88-vdW": -2.1, "RPBE": -1.59}}, "rise_from_the_clean_face_eV": {"rev-vdW-DF2": -1.38, "r²SCAN+rVV10": -1.58, "optB88-vdW": -1.23, "RPBE": -0.5, "range": "1.08 eV, 92% of their mean size (0.35 eV without RPBE)", "signs": "agree"}, "in_rev-vdW-DF2": {"bonded": "Si to 3 Mo (×2); H to 1 Mo (×3)", "bonded_on_the_clean_face": "Si to 3 Mo; H to 1 Mo (×2)", "bonds_to_the_slab_Å": {"Si1–Mo(s)": [2.5, 2.54, 2.58], "H2–Mo(s)": [1.89], "Si4–Mo(s)": [2.52, 2.54, 2.57], "H5–Mo(s)": [1.87], "H7–Mo(s)": [1.84]}, "own_bonds_Å": {"Si1–H2": 1.64, "Si1–H3": 1.51, "Si1–Si4": 2.82, "Si4–H5": 1.72, "Si4–H6": 1.5, "Si4–H7": 1.72}, "bader_charge_e": -0.99, "bader_charges_e": {"Si1": 0.83, "H2": -0.6, "H3": -0.64, "Si4": 1.14, "H5": -0.55, "H6": -0.64, "H7": -0.54}, "work_function_eV": {"the_layer_alone": 3.47, "with_it": 3.75}, "wavenumbers_cm-1": "149 178 208 236 322 338 366 442 449 473 544 573 628 1044 1093 1336 1430 1492 1507 2049 2077", "to_the_nearest_spectators_Å": ["H7–H(l) 2.26", "H7–H(l) 2.41", "H2–C(l) 2.74"], "structure_Å": "Si1 0.00 0.00 1.83; H2 -0.18 -1.62 1.77; H3 0.02 0.05 3.34; Si4 2.82 -0.06 1.81; H5 2.74 -1.77 1.76; H6 2.90 -0.07 3.31; H7 4.41 0.58 1.71; Mo(s) 1.43 0.88 -0.07; Mo(s) -0.34 -1.67 -0.11; Mo(s) -1.31 0.93 -0.09; Mo(s) 2.48 -1.75 -0.09; Mo(s) 4.22 0.86 -0.10; H(l) 5.76 -1.06 2.48; H(l) 5.44 2.60 2.53; C(l) 0.56 -4.23 2.20"}, "notes": ["Some of the clean face's values are from a cell of another width."], "doubts": ["Some of these results are doubtful; see the notes after them."], "notes_on_the_results": {"doubts": ["In rev-vdW-DF2 3 of 4 starts of SiH3SiH2* didn't stay as they were. The lowest of those became SiH3* + SiH2*, 0.16 eV below the given state, which may be short-lived."]}, "run_times": ["a search for a fragment's layers with the learned potential PET-MAD (190 atoms): 2,971 s on 16 vCPUs (AMD EPYC).", "anneals by molecular dynamics, and relaxations with a learned potential, and not DFT (140 atoms): 164 s on one shared H100.", "relaxations with a learned potential, and not DFT, 2 runs (140 to 147 atoms): 1 s each on one shared H100.", "rev-vdW-DF2 relaxation of a slab in our DFT code, 8 runs (140 to 147 atoms): 162 to 389 s each on 16 vCPUs (AMD EPYC, Intel Xeon).", "rev-vdW-DF2 single point on a slab in our DFT code, with a search for lower electronic states, 4 runs (140 to 147 atoms): 57 to 766 s each on 16 vCPUs (AMD EPYC, Intel Xeon).", "a search for a fragment's poses with the learned potential PET-MAD (107 atoms): 154 s on 16 vCPUs (AMD EPYC).", "a search for a fragment's poses among spectators with the learned potential PET-MAD (147 atoms): 705 s on 16 vCPUs (Intel Xeon).", "r²SCAN+rVV10 single point on a slab in our DFT code, with a search for lower electronic states, 2 runs (140 to 147 atoms): 550 to 674 s each on 16 vCPUs (Intel Xeon).", "optB88-vdW single point on a slab in our DFT code, with a search for lower electronic states, 2 runs (140 to 147 atoms): 110 to 139 s each on 16 vCPUs (AMD EPYC).", "RPBE single point on a slab in our DFT code, with a search for lower electronic states, 2 runs (140 to 147 atoms): 93 to 179 s each on 16 vCPUs (AMD EPYC, Intel Xeon).", "rev-vdW-DF2 force constants of an adsorbate by finite differences in our DFT code, 2 runs (147 atoms): 634 to 1,019 s each on 16 vCPUs (AMD EPYC, Intel Xeon)."]}